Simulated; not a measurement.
{"material": "amorphous ZrO₂", "defect": "N in place of O", "method": "These results are calculated by density functional theory, in the hybrid HSE06 unless a key names another functional. The film is modelled by 6 periodic cells, with no surface, which were chosen from 12 for a low energy and a wide gap. First the learned potential PET-MAD-S 1.6 quenched them from the melt at about 70 K/ps, with springs to keep hot anions from pairing. r²SCAN then aged each by keeping whichever of over 100 local disturbances lowered it, and r²SCAN+rVV10 relaxed it to zero stress. Plain r²SCAN then relaxed its atoms once more. Each site is a random O atom of a cell. The film only relaxes about the defect, and isn't melted or annealed with it, so an impurity that was there during growth may be bonded otherwise. Our plane-wave PAW DFT code relaxed each charge at fixed volume and spin, first in r²SCAN (500 eV) from distorted starts and from the neighbouring charges' structures, and then in HSE06 (450 eV) from the best of those, at Γ. Spin–orbit coupling and zero-point motion are left out. Charged cells have Kumagai and Oba's correction, and vertical levels that of Gake et al., both in our own code, with the film's dielectric constants from perturbation theory in r²SCAN, at Γ in one to three of its cells.", "known_error": "In our tests, mostly on vacancies, H and main-group guests in oxides and nitrides, a site's thermodynamic level in HSE06 moved by 0.05 eV in VASP at the same structures (root mean square), by 0.2 in a cell four times as large, and by 0.2 with 60% more starts, which moved a mean of six sites by 0.1. Most hardly moved, and a few by 1 eV or more. Those starts moved HSE06's vertical levels by 0.4 eV, and formation energies in both HSE06 and r²SCAN by 0.2, apart from two sites in Si₃N₄. Where we compared them, HSE06's gaps of such cells lay from about 1.5 eV under measured ones (SiO₂ and AlN) to about 1 over (Nb₂O₅), so whether a level near an edge is in a real film's gap isn't settled.", "check_against_measurements": "In HSE06, eleven vertical levels in amorphous oxides were 0.9 eV from measured absorption, photoemission and detrapping energies (root mean square), which misses our bar of 0.6, though an absorption also has the attraction that these leave out. The error in a change was 1.2 eV, against 2.1 for predicting none. HSE06's thermodynamic levels in two silicate glasses failed against redox potentials in melts: under 80% of pairs were in order, and changes were worse than predicting none. A melt compensates each charge and these cells don't, and the errors follow the defect's charge, by about 1 eV for each unit.", "definitions": "A level is the Fermi level at which two relaxed charges are equal in energy, whatever barrier lies between them. A vertical level keeps the atoms of its first charge, and has no attraction between electron and hole. Each method's edges are its own highest filled and lowest empty levels of the same cell with nothing added. They can be tail states, and they and the film's own traps can lie on the miscoordinated atoms that a fast quench leaves. U is the level at which a charge gains an electron less that at which it loses one. It is given only at sites where every carrier is on or beside the defect, so its mean needn't be the difference of the mean levels. A carrier counts as spread if under about half of it lies in a sphere of 15 atoms' volume. So small a cell can't hold a shallow, hydrogen-like state. A state with no unpaired electron is spin-restricted. Each method has its own state of each charge, which is the lowest that it found, except that one with a spread carrier has to be 0.7 eV lower to count, and one with a carrier trapped elsewhere 0.5 eV. Charges that weren't tried can be lower, as the film itself can trap further carriers. A bond is any contact within 0.45 Å of the covalent radii's sum that no third atom bridges at over 80°. Formation energies have the Fermi level at the method's own valence edge, and exchange atoms with N₂ molecules and O₂ molecules. They leave out what the glass itself gained, where undoing the defect shows a gain. An atom's spin or share is that in its Voronoi cell.", "charges_tried": ["+1", "0", "−1"], "site": "1 of 6", "place_angstrom": [2.15, 5.17, 8.2], "bonds_of_the_O_that_was_there_in_r2scan": "Zr at 2.06, Zr at 2.09, Zr at 2.13 Å", "the_host_cells_atoms_by_number_of_bonds_in_r2scan": {"O": {"2": 1, "3": 48, "4": 23}, "Zr": {"5": 1, "6": 12, "7": 23}}, "structure_before_relaxing_made_from_the_r2scan_host": {"lattice_angstrom": [[10.781, -0.243, 0.271], [-0.239, 11.402, 0.036], [0.272, 0.034, 10.858]], "positions_angstrom": {"O1": [11.08, 0.84, 10.55], "O2": [0.97, 1.37, 7.25], "O3": [10.12, 6.13, 8.56], "O4": [5.57, 4.63, 1.1], "O5": [1.54, 9.35, 1.35], "O6": [9.0, 8.12, 9.72], "O7": [5.75, 11.24, 7.45], "O8": [2.54, 5.81, 5.42], "O9": [9.94, 6.13, 0.72], "O10": [10.01, 3.56, 1.99], "O11": [0.52, 10.02, 9.43], "O12": [8.1, 4.27, 5.64], "O13": [11.04, 8.69, 3.85], "O14": [5.45, 4.95, 3.89], "O15": [10.36, 9.97, 7.36], "O16": [4.99, 7.62, 0.93], "O17": [-0.52, 7.84, 6.15], "O18": [5.62, 1.86, 1.36], "O19": [8.41, 4.07, 10.84], "O20": [6.07, 11.73, 3.92], "O21": [10.06, 2.67, 4.63], "O22": [7.68, 6.67, 6.72], "O23": [0.89, 3.88, 10.21], "O24": [4.41, 1.62, 6.08], "O25": [2.54, 5.73, 0.32], "O26": [3.29, 10.88, 4.7], "O27": [9.12, -0.2, 4.6], "O28": [1.23, 0.35, 2.14], "O29": [2.76, -0.11, 10.47], "O30": [3.28, 3.02, 0.6], "O31": [5.83, 7.79, 3.59], "O32": [5.27, 1.02, 9.83], "O33": [-0.43, 5.56, 4.37], "O34": [0.93, 6.89, 2.11], "O35": [8.14, 5.87, 2.97], "O36": [4.39, 6.22, 8.71], "O37": [1.71, 8.08, 8.19], "O38": [9.53, 9.22, 1.45], "O39": [6.79, 6.54, 9.44], "O40": [3.18, 8.34, 5.77], "O41": [7.19, 1.91, 5.92], "O42": [7.02, 2.24, 8.62], "O43": [8.09, 4.61, 8.17], "O44": [1.83, 4.36, 2.76], "O45": [7.95, 9.43, 6.35], "O46": [5.34, 3.95, 9.29], "O47": [3.11, 2.7, 8.68], "O48": [8.62, 0.52, 7.54], "O49": [9.14, 12.41, 2.06], "O50": [3.34, 8.42, 10.37], "O51": [5.46, 3.86, 6.73], "O52": [7.6, 7.27, 0.99], "O53": [1.35, 13.51, 4.16], "O54": [4.26, 8.84, 8.1], "O55": [7.71, 1.47, 0.09], "O56": [8.6, 8.17, 4.15], "O57": [2.2, 3.26, 6.22], "O58": [4.01, -0.4, 2.04], "O59": [6.9, -1.09, 1.78], "O60": [2.76, 11.06, 7.49], "O61": [4.19, 2.66, 3.62], "O62": [8.66, 10.75, 9.94], "O63": [9.89, 2.33, 8.91], "O64": [3.8, 6.16, 2.57], "O65": [6.35, 9.64, 9.93], "O66": [5.17, 6.74, 6.21], "O67": [7.3, 2.79, 3.3], "O68": [0.91, -0.24, 4.74], "O69": [3.38, 8.62, 3.16], "O70": [10.54, 3.9, 6.92], "O71": [5.75, 9.67, 5.21], "Zr72": [6.19, 6.28, 2.16], "Zr73": [4.95, 2.17, 7.93], "Zr74": [7.76, 9.18, 0.33], "Zr75": [7.16, 0.15, 9.12], "Zr76": [3.02, 6.83, 7.28], "Zr77": [8.75, 6.02, 10.06], "Zr78": [9.77, 7.43, 2.54], "Zr79": [0.27, 10.77, 0.55], "Zr80": [10.62, 0.96, 3.77], "Zr81": [2.57, 9.82, 9.11], "Zr82": [2.13, -1.22, 3.24], "Zr83": [5.73, 3.05, 4.8], "Zr84": [5.13, 9.99, 3.16], "Zr85": [10.4, 0.12, 8.64], "Zr86": [6.22, 5.5, 7.68], "Zr87": [3.86, 4.08, 2.33], "Zr88": [1.07, 3.33, 8.03], "Zr89": [9.64, 2.4, 0.26], "Zr90": [5.27, 7.92, 9.79], "Zr91": [7.38, -0.11, 5.74], "Zr92": [3.96, 6.89, 4.46], "Zr93": [7.01, 7.96, 5.35], "Zr94": [8.51, 2.8, 7.26], "Zr95": [2.76, 7.63, 1.37], "Zr96": [10.51, 8.19, 8.39], "Zr97": [3.4, 4.5, 9.7], "Zr98": [1.14, 4.1, 4.72], "Zr99": [0.68, 5.1, 1.08], "Zr100": [4.07, 1.07, 11.47], "Zr101": [4.12, 10.05, 6.43], "Zr102": [8.82, 4.11, 3.72], "Zr103": [6.63, 3.13, 10.69], "Zr104": [2.4, 1.22, 5.74], "Zr105": [7.3, 1.0, 2.21], "Zr106": [9.49, 5.68, 6.56], "Zr107": [9.9, 9.42, 5.4], "N108": [2.15, 5.17, 8.2]}}, "gap_in_hse06_ev": 5.28, "gap_in_r2scan_ev": 4.11, "levels": [{"charges": "+1/0", "above_valence_edge_in_hse06_ev": 2.61, "below_conduction_edge_in_hse06_ev": 2.67, "above_valence_edge_in_r2scan_ev": 1.67}, {"charges": "0/−1", "above_valence_edge_in_hse06_ev": 2.2, "below_conduction_edge_in_hse06_ev": 3.08, "above_valence_edge_in_r2scan_ev": 1.44}, {"charges": "+1/−1", "above_valence_edge_in_hse06_ev": 2.41, "below_conduction_edge_in_hse06_ev": 2.87, "above_valence_edge_in_r2scan_ev": 1.56}], "vertical_levels": [{"from_charge": "0", "to_charge": "+1", "above_valence_edge_in_hse06_ev": 0.13, "below_conduction_edge_in_hse06_ev": 5.15}, {"from_charge": "0", "to_charge": "−1", "above_valence_edge_in_hse06_ev": 3.43, "below_conduction_edge_in_hse06_ev": 1.85}, {"from_charge": "−1", "to_charge": "0", "above_valence_edge_in_hse06_ev": 0.98, "below_conduction_edge_in_hse06_ev": 4.3}], "u_by_charge_in_hse06_ev": {"0": -0.41}, "states_in_hse06": [{"charge": "+1", "unpaired_electrons": 0, "carriers": "on or beside the defect", "lowest_of_the_charges_tried_at_fermi_levels": "below 2.41 eV", "formation_energy_in_hse06_ev": 2.67, "formation_energy_in_r2scan_ev": 3.56, "correction_included_in_hse06_ev": 0.05, "bonds_of_the_added_N": "O at 1.45, Zr at 2.15, Zr at 2.17, Zr at 2.28 Å", "new_bonds_between_anions": ["O57–N108 at 1.45 Å"], "unpaired_electrons_tried_in_either_method": [0, 2], "starts": {"HSE06": 1, "r²SCAN": 14}, "largest_force_ev_per_angstrom": 0.023, "relaxed_positions_of_atoms_that_moved_over_0.15_angstrom": {"O8": [2.51, 5.89, 5.24], "O21": [10.13, 2.77, 4.46], "O24": [4.28, 1.71, 6.12], "O53": [1.37, 13.64, 4.63], "O57": [2.24, 3.9, 6.66], "O70": [10.42, 3.8, 6.93], "Zr88": [0.92, 3.28, 8.14], "Zr98": [1.14, 4.27, 4.77], "Zr104": [2.43, 0.94, 5.83], "N108": [2.25, 4.91, 7.7]}}, {"charge": "0", "unpaired_electrons": 1, "carriers": "on or beside the defect", "formation_energy_in_hse06_ev": 5.29, "formation_energy_in_r2scan_ev": 5.24, "bonds_of_the_added_N": "Zr at 2.16, Zr at 2.17, Zr at 2.17 Å", "atoms_with_most_spin": [{"atom": "N108", "spin": 0.86}], "unpaired_electrons_tried_in_either_method": [1], "starts": {"HSE06": 1, "r²SCAN": 11}, "largest_force_ev_per_angstrom": 0.04}, {"charge": "−1", "unpaired_electrons": 0, "lowest_of_the_charges_tried_at_fermi_levels": "above 2.41 eV", "formation_energy_in_hse06_ev": 7.49, "formation_energy_in_r2scan_ev": 6.68, "correction_included_in_hse06_ev": 0.08, "bonds_of_the_added_N": "Zr at 2.00, Zr at 2.02, Zr at 2.10 Å", "unpaired_electrons_tried_in_either_method": [0], "starts": {"HSE06": 1, "r²SCAN": 7}, "largest_force_ev_per_angstrom": 0.028}]}